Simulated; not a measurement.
{"material": "amorphous SiO₂/largely crystalline HfO₂ with an oxide layer of B, at 3.6×10¹⁴ cations/cm²", "family": "thinner and thicker dipole layers between amorphous silica and largely crystalline hafnia", "design": {"dopant": "B", "codopant": null, "share": 50, "cations": 4}, "added_cations_1e14_per_cm2": {"B": 3.63}, "method": "Learned potentials made this structure. NEP89 quenched the two films, and PET-MAD relaxed them, and then, with every mass set to 25 u, melted the middle of the stack at 5000 K, held it at 3200 K for 4.5 ps, cooled it to 1400 K in 9 ps and then to 100 K, and relaxed it. r²SCAN at 500 eV (PAW, Γ point, dipole correction) then relaxed it for up to 12 steps, towards 0.12 eV/Å. Atoms tagged 0 stayed where the potentials put them, and those tagged 2 moved as one body. The undoped stacks' and crystalline oxides' values were calculated beforehand in the DFT code, with the same PAW files. A threshold shift is the vacuum step of a blank, which is the same stack with a layer of HfO₂, less this stack's. The blank's layer has as many cations as this one. What HSE06 adds to the blank is taken from a blank with eight. No cell was tested for whether bonds still join the silica to the hafnia.", "check_against_measurements": "At this dose the method failed its check. With La, Al and Y, mean shifts from the blank were 0.165 V off, where predicting no shift gives 0.166, though the three came out in the measured order. From the stack with no layer, which wasn't the check's zero, they were 0.05 V off. The measured values were interpolated or scaled from other doses, and the other elements and quantities are unchecked at this one. No measured shift was compared for B.", "limits": "There is no silicon channel, gate metal or fixed charge, and the layer was put at the interface by hand. The potentials have no explicit long-range electrostatics. PET-MAD's energies favour large dipoles more than r²SCAN's do, so it probably exaggerates differences between layers. The slab's free faces can set its gap. The melt's height is fixed by an assumed volume for each oxide, which the added thickness mostly repeats.", "note": "This is one small glass. Its step scatters from glass to glass by 0.6 to 1.2 V, depending on the layer, so only the mean of many is a prediction. A state's shares are as the DFT code divides it among the atoms, and another division would give other shares.", "zero_of_the_shifts": "The blank only adds HfO₂ to HfO₂, which should shift nothing, yet its vacuum step lies 0.21 ± 0.05 V from that of the stack with no layer, for an unknown cause. So the zero of these shifts is unsure by about that much, and those from the blank were mostly more negative than the measured ones. This layer's mean shift is negative from the blank and positive from the stack with no layer, so the calculation doesn't show which way it moves a threshold.", "threshold_shift_of_all_cells_V": {"mean": -0.098, "standard_error": 0.08, "cells": 127, "mean_from_the_stack_with_no_layer": 0.111}, "r2SCAN": {"vacuum_step_hafnia_less_silica_eV": -0.054, "slab_gap_eV": 4.045, "highest_filled_state_shares": {"O": 0.95, "Si": 0.0, "Hf": 0.05, "B": 0.0}, "lowest_empty_state_shares": {"O": 0.68, "Si": 0.25, "Hf": 0.06, "B": 0.01}, "threshold_shift_V": -0.863, "largest_force_left_eV_per_angstrom": 0.363, "dopants": {"B": {"effective_coordination_number": 2.95, "oxygen_bond_angstrom": 1.377, "share_of_its_oxygens_on_Si": 0.17, "share_of_its_oxygens_on_Hf": 0.83}}, "Si_O_Si_bridges": 47, "oxygens_on_one_Si": 2, "O_O_bonds": 0}, "structure_from_the_learned_potentials": {"cell_angstrom": [10.5, 10.5, 28.0], "elements": "O Si O O O O O O Si Si O O O Si O O O Si O O Si O O O Si Si O Si Si Si Si O O O O O O Si Si O Si O Si O O O O O Si Si O O O Si O O O Si O O Si O Si O O Si Si O O O O O Hf O O O Hf O O O O O O O O O Hf O Hf O O O O O O O Hf O O O O O Hf O Hf O O O Hf O Hf Hf Hf O O O Hf O Hf Hf O O O Hf Hf O Hf O Hf O O Hf O O O Hf O Hf Hf Hf O Hf O O O B B O O O O B B O", "tags": "1100001100011111010100011011000110001000100101011100010010010101011010002121112222112222121221221112211112122222121211112112212221221111121221111111111111", "positions_angstrom": [[0.382, 4.045, 12.439], [0.772, 1.127, 9.538], [7.84, 9.416, 5.962], [8.157, 5.403, 7.751], [1.144, 0.239, 6.209], [3.814, 4.537, 5.949], [6.773, 8.729, 10.573], [6.836, 0.882, 9.977], [5.002, 1.686, 6.484], [2.759, 5.348, 6.912], [5.724, 2.92, 5.738], [4.738, 1.422, 12.505], [4.654, 10.103, 10.519], [4.474, 10.363, 12.116], [8.408, 4.765, 12.835], [6.131, 6.818, 12.428], [7.448, 3.324, 9.26], [9.646, 5.057, 11.844], [1.737, 1.59, 8.331], [2.987, 9.944, 12.629], [8.158, 5.497, 6.124], [0.932, 2.723, 6.011], [3.029, 6.828, 6.33], [9.279, 4.851, 10.251], [9.777, 8.174, 11.995], [9.995, 9.21, 9.014], [9.732, 8.562, 10.437], [1.23, 2.761, 11.865], [6.322, 9.556, 6.528], [4.019, 7.942, 6.946], [8.679, 4.283, 8.802], [5.177, 5.691, 10.332], [10.157, 6.6, 12.063], [1.177, 5.092, 6.811], [6.14, 9.698, 8.146], [0.122, 8.522, 5.966], [1.104, 1.38, 12.771], [4.744, 5.787, 8.808], [5.435, 4.437, 6.193], [9.903, 0.354, 9.064], [5.018, 5.712, 11.947], [5.652, 0.36, 5.868], [0.051, 3.935, 6.588], [5.171, 4.169, 12.487], [9.838, 3.474, 7.983], [5.044, 2.819, 10.321], [8.956, 8.503, 8.002], [1.502, 0.074, 10.573], [1.458, 10.371, 12.189], [6.228, 2.275, 9.37], [4.578, 7.365, 8.382], [5.369, 8.294, 6.114], [9.338, 4.465, 5.635], [6.734, 8.293, 12.138], [8.583, 6.984, 5.724], [2.973, 9.179, 6.855], [0.523, 2.45, 10.44], [1.333, 9.26, 6.812], [5.412, 1.902, 8.029], [2.817, 3.097, 11.763], [9.041, 8.372, 6.38], [5.6, 9.345, 12.912], [1.845, 1.586, 6.711], [8.275, 8.411, 12.648], [5.596, 4.886, 7.755], [4.433, 2.878, 11.808], [6.1, 9.95, 9.732], [3.397, 1.702, 6.301], [0.399, 9.203, 12.639], [3.217, 5.222, 8.494], [0.969, 8.95, 8.369], [6.674, 5.241, 5.494], [6.552, 7.804, 22.08], [7.254, 3.936, 17.432], [0.008, 6.066, 22.453], [1.761, 4.557, 16.733], [7.989, 9.759, 17.268], [4.696, 2.574, 18.585], [2.45, 9.562, 22.5], [5.255, 9.553, 22.449], [2.769, 4.307, 20.676], [0.049, 4.318, 20.49], [3.832, 9.517, 18.812], [7.626, 5.39, 15.028], [2.451, 6.056, 22.494], [8.024, 0.808, 20.689], [6.55, 0.805, 22.076], [7.696, 9.558, 22.506], [0.605, 4.51, 18.492], [0.055, 0.809, 20.493], [1.21, 7.541, 16.308], [0.001, 2.569, 22.444], [2.774, 0.807, 20.685], [9.437, 6.096, 18.817], [5.305, 7.799, 20.491], [8.027, 7.812, 20.695], [5.079, 8.775, 15.264], [9.748, 4.461, 16.908], [6.333, 9.561, 18.454], [5.298, 4.304, 20.483], [2.444, 2.561, 22.495], [6.895, 8.606, 15.9], [5.089, 0.714, 17.925], [9.154, 9.194, 18.803], [0.55, 4.138, 15.246], [0.057, 7.823, 20.5], [2.394, 5.316, 14.455], [8.021, 4.313, 20.683], [3.889, 6.056, 20.966], [7.692, 2.558, 22.495], [9.139, 6.062, 20.979], [1.301, 4.31, 22.073], [0.21, 7.787, 18.377], [5.304, 0.8, 20.488], [9.478, 2.514, 18.697], [5.254, 6.049, 22.445], [5.362, 7.76, 18.469], [4.237, 7.853, 16.834], [2.991, 6.146, 16.456], [8.184, 5.776, 16.92], [5.25, 2.557, 22.442], [2.776, 0.71, 17.656], [4.504, 4.893, 16.564], [1.307, 7.812, 22.083], [1.301, 0.811, 22.078], [1.371, 9.564, 18.449], [3.89, 9.557, 20.972], [7.697, 6.055, 22.504], [9.134, 2.562, 20.97], [9.414, 7.573, 16.598], [0.006, 9.57, 22.464], [3.885, 2.558, 20.965], [1.585, 2.813, 18.843], [4.216, 6.062, 18.881], [6.69, 6.381, 18.07], [8.683, 2.481, 16.846], [9.462, 0.525, 16.846], [6.547, 4.306, 22.071], [0.709, 1.289, 18.065], [9.143, 9.562, 20.984], [2.775, 7.81, 20.688], [5.409, 4.419, 18.217], [4.759, 10.489, 16.035], [7.024, 1.154, 17.183], [8.97, 3.427, 14.755], [8.298, 4.534, 14.222], [0.024, 7.085, 15.825], [3.725, 7.187, 14.572], [0.423, 2.366, 16.29], [10.337, 6.068, 14.961], [1.57, 6.287, 18.523], [2.644, 10.016, 18.27], [3.174, 6.207, 13.778], [3.539, 6.145, 12.437]]}, "structure_after_r2SCAN": {"cell_angstrom": [10.5, 10.5, 28.0], "elements": "O Si O O O O O O Si Si O O O Si O O O Si O O Si O O O Si Si O Si Si Si Si O O O O O O Si Si O Si O Si O O O O O Si Si O O O Si O O O Si O O Si O Si O O Si Si O O O O O Hf O O O Hf O O O O O O O O O Hf O Hf O O O O O O O Hf O O O O O Hf O Hf O O O Hf O Hf Hf Hf O O O Hf O Hf Hf O O O Hf Hf O Hf O Hf O O Hf O O O Hf O Hf Hf Hf O Hf O O O B B O O O O B B O", "tags": "1100001100011111010100011011000110001000100101011100010010010101011010002121112222112222121221221112211112122222121211112112212221221111121221111111111111", "positions_angstrom": [[0.315, 4.08, 12.359], [0.769, 1.131, 9.541], [7.84, 9.416, 5.962], [8.157, 5.403, 7.751], [1.144, 0.239, 6.209], [3.814, 4.537, 5.949], [6.83, 8.77, 10.538], [6.838, 0.912, 9.972], [5.002, 1.686, 6.484], [2.759, 5.348, 6.912], [5.724, 2.92, 5.738], [4.765, 1.492, 12.462], [4.666, 10.131, 10.491], [4.511, 10.432, 12.082], [8.351, 5.026, 12.616], [6.194, 6.872, 12.381], [7.448, 3.324, 9.26], [9.673, 5.157, 11.727], [1.737, 1.59, 8.331], [3.034, 10.014, 12.623], [8.158, 5.497, 6.124], [0.932, 2.723, 6.011], [3.029, 6.828, 6.33], [9.325, 4.914, 10.156], [9.84, 8.212, 11.996], [9.995, 9.21, 9.014], [9.73, 8.629, 10.45], [1.208, 2.798, 11.834], [6.322, 9.556, 6.528], [4.019, 7.942, 6.946], [8.679, 4.283, 8.802], [5.256, 5.707, 10.298], [10.275, 6.656, 11.915], [1.177, 5.092, 6.811], [6.14, 9.698, 8.146], [0.122, 8.522, 5.966], [1.103, 1.422, 12.744], [4.744, 5.787, 8.808], [5.435, 4.437, 6.193], [9.903, 0.354, 9.064], [5.044, 5.804, 11.905], [5.652, 0.36, 5.868], [0.051, 3.935, 6.588], [5.112, 4.26, 12.471], [9.838, 3.474, 7.983], [5.041, 2.88, 10.303], [8.956, 8.503, 8.002], [1.526, 0.097, 10.568], [1.496, 10.42, 12.189], [6.216, 2.297, 9.373], [4.578, 7.365, 8.382], [5.369, 8.294, 6.114], [9.338, 4.465, 5.635], [6.803, 8.33, 12.095], [8.583, 6.984, 5.724], [2.973, 9.179, 6.855], [0.497, 2.462, 10.415], [1.333, 9.26, 6.812], [5.412, 1.902, 8.029], [2.794, 3.126, 11.699], [9.041, 8.372, 6.38], [5.668, 9.412, 12.839], [1.845, 1.586, 6.711], [8.332, 8.447, 12.641], [5.596, 4.886, 7.755], [4.414, 2.951, 11.788], [6.117, 9.978, 9.725], [3.397, 1.702, 6.301], [0.45, 9.244, 12.642], [3.217, 5.222, 8.494], [0.969, 8.95, 8.369], [6.674, 5.241, 5.494], [6.562, 8.277, 21.748], [7.262, 4.373, 17.095], [0.018, 6.538, 22.122], [1.741, 5.047, 16.462], [8.048, 10.16, 16.972], [4.763, 2.968, 18.256], [2.46, 10.035, 22.169], [5.265, 10.026, 22.118], [2.778, 4.779, 20.345], [0.059, 4.79, 20.159], [3.9, 10.033, 18.489], [7.633, 5.836, 14.764], [2.46, 6.529, 22.163], [8.034, 1.28, 20.358], [6.56, 1.278, 21.745], [7.706, 10.031, 22.175], [0.52, 4.852, 18.155], [0.065, 1.281, 20.162], [1.242, 7.911, 16.163], [0.01, 3.042, 22.113], [2.784, 1.28, 20.354], [9.423, 6.601, 18.472], [5.315, 8.271, 20.16], [8.037, 8.284, 20.364], [5.049, 8.886, 15.079], [9.697, 4.974, 16.562], [6.438, 10.066, 18.221], [5.308, 4.776, 20.152], [2.454, 3.034, 22.164], [6.734, 8.546, 16.08], [5.154, 1.137, 17.565], [9.198, 9.672, 18.486], [0.615, 4.617, 14.938], [0.067, 8.296, 20.169], [2.25, 5.314, 13.914], [8.031, 4.786, 20.352], [3.898, 6.528, 20.635], [7.701, 3.031, 22.164], [9.149, 6.534, 20.648], [1.311, 4.783, 21.742], [0.24, 8.231, 18.084], [5.314, 1.273, 20.157], [9.524, 3.039, 18.38], [5.263, 6.522, 22.114], [5.537, 8.245, 18.136], [4.134, 8.33, 16.708], [3.014, 6.574, 16.75], [8.138, 6.289, 16.671], [5.259, 3.029, 22.111], [2.824, 1.123, 17.196], [4.473, 5.287, 16.363], [1.316, 8.284, 21.752], [1.311, 1.283, 21.747], [1.442, 10.01, 18.132], [3.9, 10.03, 20.641], [7.706, 6.527, 22.173], [9.144, 3.035, 20.639], [9.428, 8.102, 16.253], [0.016, 10.042, 22.133], [3.895, 3.03, 20.634], [1.614, 3.23, 18.505], [4.184, 6.546, 18.53], [6.71, 6.67, 18.029], [8.694, 2.935, 16.508], [9.504, 0.957, 16.581], [6.556, 4.778, 21.74], [0.741, 1.703, 17.745], [9.153, 10.034, 20.653], [2.785, 8.282, 20.357], [5.479, 4.821, 17.951], [4.951, 10.68, 15.676], [7.063, 1.556, 16.795], [8.849, 3.766, 14.538], [8.225, 4.882, 14.018], [0.067, 7.545, 15.56], [3.59, 7.26, 14.534], [0.418, 2.854, 16.013], [10.405, 6.574, 14.655], [1.555, 6.666, 18.369], [2.71, 10.474, 17.898], [3.113, 6.318, 13.634], [3.621, 6.407, 12.303]]}, "run_times": ["melt and quench of 2 cells with the learned potential PET-MAD, 64 runs (154 atoms): 2,157 to 5,452 s each on 4 vCPUs (AMD EPYC, Intel Xeon).", "r²SCAN relaxation, 128 runs (154 atoms): 102 to 802 s each on 16 vCPUs (AMD EPYC, Intel Xeon).", "HSE06 single point, 4 runs (154 atoms): 323 to 417 s each on 16 vCPUs (AMD EPYC)."]}